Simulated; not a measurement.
{"material": "Sn(100) on Si-ended Mo₃Si(110) (A15 structure)", "family": "metal films on silicides and a germanide", "design": {"metal": "Sn(100)", "substrate": "Mo3Si(110):Si"}, "interface": "Sn(100) on Si-ended Mo₃Si(110) (A15 structure)", "metal_structure": "β-tin", "model": "A clean film on a clean face, at 0 K. It is strained to a common cell with at least six of its atoms to a layer, and never to a smaller one or a multiple of that, even where the two lattices match, so it usually meets the face at many different sites. The work of adhesion is the work to part them, or twice the metal's surface energy if that is less. The contact angle follows from it by the Young–Dupré equation.", "method": "r²SCAN+rVV10 with PAW at 450 eV, in the DFT code. The learned potential PET-MAD searched for the face's reconstruction and the film's placing, and DFT relaxed the lowest that it found, with the ceramic's lower half held and the film's outer layers rigid. There is no dipole correction. Each material's crystal and surface energy, and an insulator's band edges, were calculated once beforehand, and aren't among this design's timed runs.", "check_against_measurements": {"summary": "No measurement of wetting was found for these crystals, so the values are unchecked. On insulating oxides and halides, the same method's changes were 0.73 J/m² off, against 0.84 for predicting none.", "properties": {}}, "known_limit": "The work to part is the strained film's, while the metal's surface energy is the unstrained one. The contact angle, the cap on the work of adhesion and any interface energy therefore mix the two, and may be biased where the strain changes the film's area by over 5%, as it does in this cell. The size of that bias wasn't calculated.", "warnings": ["This face's ending names its highest atoms, or an ionic crystal's highest cation, which needn't make up its whole outer plane.", "To fit the cell, the film is strained by over 7% in one direction, far more than a thick film would hold. The work to part is that strained film's, while the metal's surface energy, which sets the contact angle and caps the work of adhesion, is the unstrained one."], "caution": "Some of these results are doubtful; see the notes after them.", "work_of_adhesion_J_per_m2": 1.19, "work_to_part_J_per_m2": 1.5, "work_to_part_before_sides_relax_J_per_m2": 1.85, "work_to_part_by_PET_MAD_J_per_m2": 1.27, "given_back_as_sides_relax_J_per_m2": {"film": 0.25, "ceramic": 0.1}, "contact_angle_degrees": 0, "metal_surface_energy_J_per_m2": 0.59, "ceramic_surface_energy_mean_of_both_faces_J_per_m2": 3.19, "first_layer_above_highest_ceramic_atom_angstrom": 1.96, "first_layer_to_nearest_ceramic_atom": {"Sn–Mo": {"least_angstrom": 2.91, "mean_angstrom": 3.0, "film_atoms": 10, "film_atoms_near_the_least": 10, "near_means_within_angstrom": 0.35}, "Sn–Si": {"least_angstrom": 2.67, "mean_angstrom": 2.79, "film_atoms": 10, "film_atoms_near_the_least": 10, "near_means_within_angstrom": 0.35}}, "in_the_top_angstrom_of_a_cell_of_the_bare_face": "2 Si and 2 Mo", "area_angstrom2": 100.8, "film_principal_strains": [0.0754, 0.0126], "angle_as_laid_between_film_shortest_in_plane_bond_and_face_shortest_repeat_degrees": 47.7, "k_mesh": [4, 2, 1], "crystals": ["Mo₃Si is indexed in Pm-3n, with a = 4.874 Å, as DFT relaxed it. It started from the Crystallography Open Database's entry 1539541, which PET-MAD relaxed first."], "structure_relaxed_by_PET_MAD": {"cell_angstrom": [[-6.893, 0.0, 0.0], [0.0, -14.622, 0.0], [0.0, 0.0, 30.85]], "elements": ["Mo", "Mo", "Mo", "Mo", "Mo", "Mo", "Mo", "Mo", "Mo", "Mo", "Mo", "Mo", "Mo", "Mo", "Mo", "Mo", "Mo", "Mo", "Si", "Si", "Si", "Si", "Si", "Si", "Mo", "Mo", "Mo", "Mo", "Mo", "Mo", "Mo", "Mo", "Mo", "Mo", "Mo", "Mo", "Mo", "Mo", "Mo", "Mo", "Mo", "Mo", "Si", "Si", "Si", "Si", "Si", "Si", "Mo", "Mo", "Mo", "Mo", "Mo", "Mo", "Mo", "Mo", "Mo", "Mo", "Mo", "Mo", "Mo", "Mo", "Mo", "Mo", "Mo", "Mo", "Si", "Si", "Si", "Si", "Si", "Si", "Sn", "Sn", "Sn", "Sn", "Sn", "Sn", "Sn", "Sn", "Sn", "Sn", "Sn", "Sn", "Sn", "Sn", "Sn", "Sn", "Sn", "Sn", "Sn", "Sn", "Sn", "Sn", "Sn", "Sn", "Sn", "Sn", "Sn", "Sn", "Sn", "Sn", "Sn", "Sn", "Sn", "Sn", "Sn", "Sn", "Sn", "Sn", "Sn", "Sn"], "positions_angstrom": [[-2.799, -7.34, 5.5], [-2.799, -2.466, 5.5], [-2.799, -12.214, 5.5], [-0.647, -9.729, 5.501], [-0.647, -4.854, 5.501], [-0.647, -14.603, 5.501], [-5.171, -8.529, 6.388], [-5.171, -3.655, 6.388], [-5.171, -13.403, 6.388], [-5.169, -6.092, 6.397], [-5.169, -1.218, 6.397], [-5.169, -10.966, 6.397], [-0.917, -7.31, 6.957], [-0.917, -2.436, 6.957], [-0.917, -12.184, 6.957], [-2.529, -9.749, 6.958], [-2.529, -4.875, 6.958], [-2.529, -0.001, 6.958], [-0.007, -9.748, 8.002], [-0.007, -4.874, 8.002], [-0.007, -14.622, 8.002], [-3.439, -7.312, 8.001], [-3.439, -2.438, 8.001], [-3.439, -12.186, 8.001], [-6.081, -7.311, 8.815], [-6.081, -2.437, 8.815], [-6.081, -12.185, 8.815], [-4.259, -9.748, 8.815], [-4.259, -4.874, 8.815], [-4.259, -0.0, 8.815], [-1.723, -8.53, 9.665], [-1.723, -3.656, 9.665], [-1.723, -13.404, 9.665], [-1.723, -6.093, 9.665], [-1.723, -1.218, 9.665], [-1.723, -10.967, 9.665], [-4.337, -7.312, 10.571], [-4.332, -2.439, 10.573], [-4.332, -12.181, 10.558], [-6.009, -9.745, 10.574], [-6.004, -4.87, 10.571], [-6.009, -0.003, 10.559], [-3.438, -9.75, 11.441], [-3.43, -4.868, 11.428], [-3.432, -0.004, 11.421], [-6.907, -7.31, 11.429], [-6.899, -2.431, 11.443], [-6.904, -12.177, 11.42], [-2.527, -7.314, 12.252], [-2.511, -2.438, 12.261], [-2.502, -12.183, 12.25], [-0.934, -9.747, 12.262], [-0.921, -4.868, 12.255], [-0.944, -0.002, 12.254], [-5.17, -8.522, 13.106], [-5.168, -3.665, 13.106], [-5.168, -13.405, 13.032], [-5.169, -6.093, 13.077], [-5.158, -1.224, 13.103], [-5.183, -10.964, 13.104], [-0.748, -7.311, 14.099], [-0.711, -2.445, 14.16], [-0.707, -12.172, 14.103], [-2.733, -9.737, 14.158], [-2.701, -4.87, 14.104], [-2.74, -0.01, 14.106], [-0.11, -9.723, 14.623], [-0.044, -4.912, 14.617], [-0.052, -14.593, 14.554], [-3.404, -7.272, 14.618], [-3.336, -2.456, 14.625], [-3.393, -12.211, 14.553], [-8.699, -11.078, 16.69], [-8.873, -8.017, 16.762], [-6.596, -13.191, 16.847], [-12.377, -16.432, 16.224], [-11.37, -19.362, 16.349], [-10.627, -13.585, 16.86], [-11.743, -10.333, 16.213], [-8.534, -15.71, 16.695], [-8.361, -18.768, 16.752], [-5.873, -22.031, 16.356], [-11.48, -10.966, 19.568], [-5.909, -8.163, 19.485], [-9.987, -14.101, 19.714], [-8.674, -16.947, 19.598], [-7.254, -19.967, 19.552], [-8.566, -9.855, 19.59], [-9.989, -21.438, 19.561], [-7.251, -12.705, 19.704], [-12.658, -15.817, 19.564], [-11.33, -18.623, 19.479], [-8.101, -10.829, 22.416], [-9.48, -7.904, 22.416], [-6.722, -13.753, 22.416], [-12.237, -16.678, 22.416], [-10.858, -19.602, 22.416], [-10.514, -13.022, 22.416], [-11.892, -10.098, 22.416], [-9.135, -15.946, 22.416], [-7.756, -18.871, 22.416], [-6.378, -21.795, 22.416], [-11.547, -10.829, 25.35], [-6.033, -7.904, 25.35], [-10.169, -13.753, 25.35], [-8.79, -16.678, 25.35], [-7.412, -19.602, 25.35], [-8.446, -10.098, 25.35], [-9.824, -21.796, 25.35], [-7.067, -13.022, 25.35], [-12.581, -15.947, 25.35], [-11.203, -18.871, 25.35]]}, "structure_relaxed_by_DFT": {"cell_angstrom": [[-6.893, 0.0, 0.0], [0.0, -14.622, 0.0], [0.0, 0.0, 30.85]], "elements": ["Mo", "Mo", "Mo", "Mo", "Mo", "Mo", "Mo", "Mo", "Mo", "Mo", "Mo", "Mo", "Mo", "Mo", "Mo", "Mo", "Mo", "Mo", "Si", "Si", "Si", "Si", "Si", "Si", "Mo", "Mo", "Mo", "Mo", "Mo", "Mo", "Mo", "Mo", "Mo", "Mo", "Mo", "Mo", "Mo", "Mo", "Mo", "Mo", "Mo", "Mo", "Si", "Si", "Si", "Si", "Si", "Si", "Mo", "Mo", "Mo", "Mo", "Mo", "Mo", "Mo", "Mo", "Mo", "Mo", "Mo", "Mo", "Mo", "Mo", "Mo", "Mo", "Mo", "Mo", "Si", "Si", "Si", "Si", "Si", "Si", "Sn", "Sn", "Sn", "Sn", "Sn", "Sn", "Sn", "Sn", "Sn", "Sn", "Sn", "Sn", "Sn", "Sn", "Sn", "Sn", "Sn", "Sn", "Sn", "Sn", "Sn", "Sn", "Sn", "Sn", "Sn", "Sn", "Sn", "Sn", "Sn", "Sn", "Sn", "Sn", "Sn", "Sn", "Sn", "Sn", "Sn", "Sn", "Sn", "Sn"], "positions_angstrom": [[-2.799, -7.34, 5.5], [-2.799, -2.466, 5.5], [-2.799, -12.214, 5.5], [-0.647, -9.729, 5.501], [-0.647, -4.854, 5.501], [-0.647, -14.603, 5.501], [-5.171, -8.529, 6.388], [-5.171, -3.655, 6.388], [-5.171, -13.403, 6.388], [-5.169, -6.092, 6.397], [-5.169, -1.218, 6.397], [-5.169, -10.966, 6.397], [-0.917, -7.31, 6.957], [-0.917, -2.436, 6.957], [-0.917, -12.184, 6.957], [-2.529, -9.749, 6.958], [-2.529, -4.875, 6.958], [-2.529, -0.001, 6.958], [-0.007, -9.748, 8.002], [-0.007, -4.874, 8.002], [-0.007, -14.622, 8.002], [-3.439, -7.312, 8.001], [-3.439, -2.438, 8.001], [-3.439, -12.186, 8.001], [-6.081, -7.311, 8.815], [-6.081, -2.437, 8.815], [-6.081, -12.185, 8.815], [-4.259, -9.748, 8.815], [-4.259, -4.874, 8.815], [-4.259, -0.0, 8.815], [-1.723, -8.53, 9.665], [-1.723, -3.656, 9.665], [-1.723, -13.404, 9.665], [-1.723, -6.093, 9.665], [-1.723, -1.218, 9.665], [-1.723, -10.967, 9.665], [-4.318, -7.316, 10.536], [-4.317, -2.437, 10.547], [-4.322, -12.182, 10.54], [-6.021, -9.748, 10.546], [-6.02, -4.87, 10.536], [-6.015, -0.001, 10.54], [-3.441, -9.752, 11.424], [-3.422, -4.87, 11.406], [-3.434, -0.006, 11.41], [-6.917, -7.315, 11.405], [-6.895, -2.431, 11.423], [-6.902, -12.176, 11.409], [-2.519, -7.318, 12.256], [-2.497, -2.431, 12.263], [-2.498, -12.183, 12.241], [-0.946, -9.752, 12.262], [-0.927, -4.866, 12.257], [-0.946, 0.0, 12.244], [-5.175, -8.517, 13.071], [-5.163, -3.669, 13.073], [-5.167, -13.403, 13.019], [-5.17, -6.093, 13.013], [-5.168, -1.223, 13.107], [-5.168, -10.961, 13.105], [-0.723, -7.306, 14.108], [-0.681, -2.449, 14.163], [-0.706, -12.16, 14.124], [-2.762, -9.734, 14.163], [-2.722, -4.877, 14.108], [-2.734, -0.023, 14.127], [-0.11, -9.704, 14.616], [-0.006, -4.921, 14.606], [-0.057, -14.579, 14.55], [-3.441, -7.264, 14.605], [-3.334, -2.477, 14.616], [-3.377, -12.224, 14.548], [-8.772, -11.052, 16.681], [-8.878, -7.969, 16.727], [-6.588, -13.108, 16.813], [-12.276, -16.35, 16.261], [-11.41, -19.352, 16.388], [-10.637, -13.68, 16.816], [-11.841, -10.439, 16.255], [-8.457, -15.744, 16.682], [-8.362, -18.82, 16.722], [-5.827, -22.067, 16.394], [-11.488, -10.968, 19.516], [-5.928, -8.157, 19.404], [-9.998, -14.07, 19.651], [-8.661, -16.926, 19.546], [-7.261, -19.917, 19.451], [-8.572, -9.858, 19.543], [-9.976, -21.482, 19.458], [-7.23, -12.715, 19.645], [-12.639, -15.811, 19.516], [-11.307, -18.625, 19.402], [-8.101, -10.83, 22.374], [-9.48, -7.906, 22.374], [-6.722, -13.754, 22.374], [-12.237, -16.679, 22.374], [-10.858, -19.603, 22.374], [-10.514, -13.024, 22.374], [-11.892, -10.099, 22.374], [-9.135, -15.948, 22.374], [-7.756, -18.872, 22.374], [-6.378, -21.797, 22.374], [-11.548, -10.83, 25.308], [-6.033, -7.906, 25.308], [-10.169, -13.755, 25.308], [-8.79, -16.679, 25.308], [-7.412, -19.604, 25.308], [-8.446, -10.099, 25.308], [-9.824, -21.797, 25.308], [-7.067, -13.024, 25.308], [-12.582, -15.948, 25.308], [-11.203, -18.872, 25.308]]}, "work_of_adhesion_is_capped": "The calculated work to part is larger than the metal's own work of cohesion, so the work of adhesion is the latter. The work to part is the interface's, and a margin of under about 0.1 J/m² doesn't settle which would break first.", "notes_on_the_results": {"warnings": ["The first layer's atoms have moved sideways against one another by 0.6 Å in rms, so that layer has turned or rearranged under the rest of the film, and the results are for that structure. In PET-MAD this placing takes 1.27 J/m² to part, against a median of 1.25 for all 16.", "Relaxed from where they part, the two sides would give 1.58 J/m². The work to part is less, since a side lies lower when it's relaxed as it was first made."]}, "run_times": ["search of a film's placings with PET-MAD (112 atoms): 129 s on 16 vCPUs (AMD EPYC).", "r²SCAN+rVV10 relaxation of a slab, 5 runs (40 to 112 atoms): 49 to 1,104 s each on 16 vCPUs (AMD EPYC, Intel Xeon)."]}